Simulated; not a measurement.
{"formula": "SrHI3O9", "space_group": "P2_1/c", "property": "an insulator's quasiparticle gap, as photoemission measures it", "method": {"name": "G₀W₀, starting from the crystal as relaxed in r²SCAN", "program": "dft", "settings": {"start": "r²SCAN"}, "as_run": ["G₀W₀ from r²SCAN, by the DFT code, on the structure that r²SCAN relaxed in the DFT code, with the screening's full dependence on frequency and without spin–orbit coupling or phonons."], "by_quantity": ["band gap, least direct gap: G₀W₀ from r²SCAN"], "in_general": "One step of many-body perturbation theory corrects a starting functional's band edges for screened exchange and correlation. Excitons, phonons and spin–orbit coupling, which usually lower absorption edges, are left out. Started from r²SCAN it averaged 0.1 eV above 24 simple solids' measured gaps, and started from HSE06 0.3, scattering by 0.2. From r²SCAN, shallow filled d levels left gaps too narrow, by 1.4 eV in CuCl and 0.5 in ZnO, probably partly because our basis is incomplete. The DFT code calculates the quasiparticle levels. Our own scripts extrapolate them in plane waves and k-points, interpolate the corrections onto the crystal's denser bands, and for heavy atoms may estimate spin–orbit coupling from its effect in r²SCAN."}, "notes": ["G₀W₀ from r²SCAN, by the DFT code, on the structure that r²SCAN relaxed in the DFT code, with the screening's full dependence on frequency and without spin–orbit coupling or phonons."], "structure": {"cell": {"a": 7.085, "b": 16.1, "c": 7.385, "beta": 93.13}, "sites": [["Sr", "4e", 0.2401, 0.0437, 0.376], ["H", "4e", 0.0545, 0.63, 0.8138], ["I", "4e", 0.1515, 0.2307, 0.0324], ["I", "4e", 0.2667, 0.5256, 0.3772], ["I", "4e", 0.3814, 0.6859, 0.8641], ["O", "4e", 0.1147, 0.5144, 0.1736], ["O", "4e", 0.1401, 0.1849, 0.259], ["O", "4e", 0.1528, 0.1628, 0.6152], ["O", "4e", 0.1764, 0.0547, 0.0191], ["O", "4e", 0.1785, 0.6114, 0.769], ["O", "4e", 0.2198, 0.7455, 0.4695], ["O", "4e", 0.4094, 0.2213, 0.0129], ["O", "4e", 0.4459, 0.615, 0.0454], ["O", "4e", 0.478, 0.0245, 0.8011]], "relaxed_in": "r²SCAN", "starting_structure": "a calculated one from the Open Quantum Materials Database"}, "values": {"band_gap_by_G₀W₀_from_r²SCAN_in_eV": 5.35, "least_direct_gap_by_G₀W₀_from_r²SCAN_in_eV": 5.35, "excess_of_the_least_direct_gap_over_the_band_gap_by_G₀W₀_from_r²SCAN_in_eV": 0}, "notes_on_the_results": {"notes": ["Band gap by G₀W₀: 5.35 eV, direct, at the zone-boundary point k = (0.5, 0, 0). Other k-points, in another valley or along a flat band, lie so near an edge in energy that whether the gap is direct is too close to tell. Taken at face value, the valence band is 0.03 eV lower at a point near k = (0.33, 0.5, 0.17) than at the zone-boundary point k = (0.5, 0, 0). Here k is in the reciprocal axes of the conventional cell.", "In r²SCAN, G₀W₀'s two edge states lie 3.70 eV apart. With bare exact exchange in place of r²SCAN's exchange and correlation they would lie 11.9 eV apart, so screening takes back 6.5 eV. The quasiparticles' weights Z are 0.77 at the top and 0.82 at the bottom.", "Convergence: 8 k-points, with the screening and the empty bands cut off at 100 eV, give an unconverged 5.13 eV. Extrapolating the mesh, from 4 and 8 points, changes that by −0.04 eV. Extrapolating the basis, by runs with harder PAW files and cutoffs of up to 260 eV on a coarser mesh, and by a remainder that is fitted to higher cutoffs in small cells, changes it by +0.26 eV. The numerical error is about ±0.08 eV, mostly from the basis.", "Spin–orbit coupling narrows r²SCAN's gap by 0.05 eV, and with its effect on each edge G₀W₀ would give about 5.30 eV."], "on_the_method": {"caveats": ["The numerical error is about ±0.08 eV, mostly from the basis."], "uncertainty_of_the_calculation": {"band gap": "0.08 eV"}}}, "run_times": {"this_calculation": ["G₀W₀@r²SCAN quasiparticle energies with their ground state, 4 runs (56 atoms): from 38 s (4 k-points, 2,142 bands, 100 eV screening cutoff) to 14 min (2 k-points, 8,239 bands, 260 eV screening cutoff) on 60 vCPUs (AMD EPYC), summing to 19 min.", "G₀W₀@r²SCAN quasiparticle energies with their ground state, 2 runs (56 atoms, 2 k-points): 35 s (2,142 bands, 100 eV screening cutoff) and 1.9 min (2,287 bands, 105 eV screening cutoff) on 16 vCPUs.", "r²SCAN single point with band energies (56 atoms, 12 k-points, bands at 3 k-points): 15 s on 16 vCPUs (Intel Xeon).", "r²SCAN+SOC single point with band energies (56 atoms, 12 k-points, with a search for the band edges over many further k-points): 2.8 min on 16 vCPUs (Intel Xeon).", "Together these used 21 vCPU-hours."]}}